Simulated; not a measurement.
{"formula": "Na3CePu2S6", "space_group": "C2/m", "property": "effective masses", "method": {"name": "r²SCAN without spin–orbit coupling or phonons, as the bare bands' conductivity masses, averaged over each edge's carriers at 300 K", "program": "The DFT code and BoltzTraP2 26.3.1"}, "notes": ["A carrier's mass is the harmonic mean over directions.", "The distance to the next band is the least at one k-point, among the states within 0.1 eV of the edge.", "A density-of-states mass is that of one band with both spins which would hold as many carriers.", "The moments are held in their order, which a real crystal may have lost at 300 K. Another order, even of nearly the same energy, can halve or double a heavy mass.", "Values are capped at 50 mₑ. A heavier mass is only rough, and the interpolation's noise can make it far too light.", "In reality an actinide's 5f bands are much changed by spin–orbit coupling and by correlation, which are left out, so the figures for any edge that is made of them are only a rough guide.", "Coordinates of k are in the reciprocal axes of the conventional cell.", "The remaining notes are on the crystal's structure and ground state.", "r²SCAN leaves the 4f electron of trivalent Ce at the Fermi level, which can make an insulator a metal. A partly filled 4f shell has several states in r²SCAN, and a calculation can end in one that is up to 0.1 eV per atom above the lowest.", "A partly filled 5f shell has several states in r²SCAN, and a calculation can end in one that is up to 0.1 eV per atom above the lowest, with another gap and another ranking of the magnetic orders.", "r²SCAN puts the filled 5f levels of plutonium too high and the empty ones too low, so the real gap may be much wider than r²SCAN's.", "r²SCAN can choose the wrong magnetic order, or give one to a crystal that really has none."], "caution": "Some of these results are doubtful; see the notes after them.", "values": {"electron_mass_mₑ": 14, "electron_masses_by_direction_mₑ": {"along b": 8.1, "along a": 13, "normal to the ab plane": "over 50"}, "electron_density_of_states_mass_mₑ": 9.7, "effective_density_of_conduction_states_at_300_K_per_cm3": 7.6e+20, "conduction_bottom_at": "zone-boundary point k = (0, 0, 0.5)", "distance_to_the_next_conduction_band_of_its_spin_eV": 0.01, "distance_to_the_conduction_bottom_of_the_other_spin_eV": 0.99, "hole_mass_mₑ": "over 50", "hole_masses_by_direction_mₑ": {"along b": "over 50", "at 13° from a": "over 50", "at 13° from the normal to the ab plane": "over 50"}, "hole_density_of_states_mass_mₑ": 17, "effective_density_of_valence_states_at_300_K_per_cm3": 1.8e+21, "valence_top_at": "Γ", "distance_to_the_next_valence_band_of_its_spin_eV": 0.49, "distance_to_the_valence_top_of_the_other_spin_eV": 2.19}, "structure": {"cell": {"a": 7.107, "b": 12.404, "c": 7.01, "beta": 109.89}, "sites": [["Na", "2a", 0, 0, 0], ["Na", "4g", 0, 0.3328, 0], ["Ce", "2d", 0, 0.5, 0.5], ["Pu", "4h", 0, 0.1666, 0.5], ["S", "4i", 0.2393, 0, 0.7331], ["S", "8j", 0.246, 0.3314, 0.7319]], "relaxed_in": "r²SCAN", "starting_structure": "a calculated one from the Alexandria database"}, "ground_state": {"method": "r²SCAN", "program": "dft", "energy_above_hull_meV_per_atom": 0, "magnetic_order": "ferromagnetic", "kind_of_order_is_decided_in_this_method": false}, "notes_on_the_results": {"notes": ["The conduction band comes within 0.02 eV of its bottom at Γ too.", "Electrons, whose edge lies at the zone-boundary point k = (0, 0, 0.5): 8.05 mₑ along b, 13.3 along a and over 92 normal to the ab plane, with a harmonic mean of 14.3. Their band comes within 0.02 eV of that edge at Γ, where the gap counts as direct. Their density-of-states mass, that of one band with both spins which would hold as many carriers as all their valleys do, is 9.67 mₑ. At the edge's own wavevector, the next band of its spin lies 0.05 eV higher. Among the states within 0.1 eV of the edge, that vertical distance falls to about 0.01 eV. The other spin's edge lies about 0.99 eV higher.", "Holes, whose edge lies at Γ: 85 mₑ along b, 210 at 13° from a and 550 at 13° from the normal to the ab plane, with a harmonic mean of 160. Their density-of-states mass, that of one band with both spins which would hold as many carriers as all their valleys do, is 17.2 mₑ. At the edge's own wavevector, the next band of its spin lies 0.49 eV lower. Among the states within 0.1 eV of the edge, that vertical distance is no smaller. The other spin's edge lies about 2.19 eV lower.", "HSE06 puts the conduction bottom at zone-boundary point k = (0.5, 0.5, −0.5), so the electrons' masses may differ from these.", "The gap of these bands, 0.25 eV, is well under HSE06's, 2.08, so their edges may be other states than the real ones, or have other shapes.", "The conduction band may be cerium's 4f, which r²SCAN misplaces.", "The remaining notes are on the crystal's structure and ground state.", "The ground state's moments on plutonium are the spins alone, without the orbital moments that spin–orbit coupling brings. The real moments on plutonium, and their order, may be quite different, or they may vanish.", "The magnetic order is undecided, since the lowest states are too close to rank with confidence.", "The gap depends on the order: in r²SCAN and on the same k-points, another state, with a net moment of 1.0 μB per formula unit, has a gap that is 0.12 eV wider."], "on_the_method": {"known_error": "We have no test on magnets or on bands as narrow as its electrons' and holes', whose masses depend strongly on the functional, and whose real carriers often hop as small polarons."}}, "run_times": {"this_property": ["r²SCAN single point with band energies, 6 runs (12 atoms, 192 k-points, spin-polarised): from 2.4 min (bands at 1 k-point) to 6.2 min (bands at 320 k-points) on 16 vCPUs, summing to 28 min.", "BoltzTraP2, band interpolation and Boltzmann transport (12 atoms, 7 bands, 309 irreducible k-points): 8 s on 4 vCPUs (AMD EPYC).", "Together these used 7.6 vCPU-hours."]}}